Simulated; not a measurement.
{"formula": "Fe3AuN", "space_group": "Pm-3m", "property": "Bader charges", "method": {"name": "r²SCAN, with Bader's analysis of the density", "program": "our DFT code", "known_error": "In our tests on over 100 crystals, our DFT code's and VASP's mean charges of an element differed by 0.01 e in the median, and by about 0.3 e at most, in perchlorates, where our DFT code's match a calculation with all the electrons."}, "notes": ["A Bader charge is not an oxidation state: in a salt it's usually smaller, and in an alloy it also counts how the atoms share the space.", "Our own script averages the atoms' charges, and gives any maximum of the density on a bond between two like atoms of a non-metal or metalloid to those atoms.", "Electrons between the atoms, as in an electride, count as an atom's unless the density has a maximum there.", "The values leave out spin–orbit coupling.", "The remaining notes are on the crystal's structure and ground state.", "r²SCAN can give a metal moments that are too large, or that the real one lacks, and can choose the wrong order."], "structure": {"cell": {"a": 3.881}, "sites": [["Fe", "3c", 0, 0.5, 0.5], ["Au", "1a", 0, 0, 0], ["N", "1b", 0.5, 0.5, 0.5]], "relaxed_in": "r²SCAN", "starting_structure": "a calculated one, made by putting other elements into a structure from the Materials Project or the Crystallography Open Database and relaxing it with the learned potential PET-OMat"}, "values": {"mean_charges_e": {"Fe": 0.84, "Au": -0.96, "N": -1.55}, "mean_basin_volumes_Å3": {"Fe": 9.9, "Au": 20.1, "N": 8.8}}, "ground_state": {"method": "r²SCAN", "program": "our DFT code", "energy_above_hull_meV_per_atom": 0, "magnetic_order": "ferromagnetic"}, "run_times": {"this_property": ["Our DFT code, r²SCAN single point with Bader charges (5 atoms, 1,458 k-points, spin-polarised): 24 s on 4 vCPUs (AMD EPYC)."]}}